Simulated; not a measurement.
{"formula": "Cs3LiPu2Br9", "space_group": "P-3m1", "property": "Bader charges", "method": {"name": "r²SCAN+U (U = 1 eV on Pu), with Bader's analysis of the density", "program": "our DFT code", "known_error": "In our tests on over 100 crystals, our DFT code's and VASP's mean charges of an element differed by 0.01 e in the median, and by about 0.3 e at most, in perchlorates, where our DFT code's match a calculation with all the electrons."}, "notes": ["A Bader charge is not an oxidation state: in a salt it's usually smaller, and in an alloy it also counts how the atoms share the space.", "Our own script averages the atoms' charges, and gives any maximum of the density on a bond between two like atoms of a non-metal or metalloid to those atoms.", "Electrons between the atoms, as in an electride, count as an atom's unless the density has a maximum there.", "The values leave out spin–orbit coupling.", "The remaining notes are on the crystal's structure and ground state.", "In our tests, r²SCAN+U put plutonium's dihalides, Pu₂Cl₅ and Pu₂Br₅ 40 to 110 meV per atom below mixtures of the metal and the trihalide. That is doubtful, since a study of the phase diagram of Pu and PuCl₃ found no lower chloride (Los Alamos report LADC-5728).", "The ground state's moments on plutonium are the spins alone, without the orbital moments that spin–orbit coupling brings. The real moments on plutonium, and their order, may be quite different, and in many such metals they vanish.", "r²SCAN+U can choose the wrong magnetic order, or give one to a crystal that really has none."], "caution": "The crystal's structure or ground state is in some doubt; see the notes after the results.", "structure": {"cell": {"a": 8.084, "c": 9.935}, "sites": [["Cs", "1a", 0, 0, 0], ["Cs", "2d", "1/3", "2/3", 0.3447], ["Li", "1b", 0, 0, 0.5], ["Pu", "2d", "1/3", "2/3", 0.8156], ["Br", "3e", 0.5, 0, 0], ["Br", "6i", 0.1598, 0.8402, 0.661]], "relaxed_in": "r²SCAN+U (U = 1 eV on Pu)", "starting_structure": "a calculated one from the Alexandria database"}, "values": {"mean_charges_e": {"Cs": 0.88, "Li": 0.92, "Pu": 1.72, "Br": -0.78}, "mean_basin_volumes_Å3": {"Cs": 42.6, "Li": 4.0, "Pu": 22.6, "Br": 42.4}}, "ground_state": {"method": "r²SCAN+U", "program": "our DFT code", "energy_above_hull_meV_per_atom": 0, "magnetic_order": "ferromagnetic", "kind_of_order_is_decided_in_this_method": false}, "notes_on_the_results": {"notes": ["The remaining notes are on the crystal's structure and ground state.", "The lowest calculated mixture of competing phases rests on the fitted energy of Pu, with which that metal's compounds can be off by 1 eV for each of its atoms. Alloys and other metal-rich compounds of Pu are left out in r²SCAN+U, and one of them might lower the mixture.", "The magnetic order is undecided, since the lowest states are too close to rank with confidence.", "An order of the f orbitals strains the crystal by up to 0.4% and shifts atoms by up to 0.03 Å, which is averaged out in the structure that is given.", "The ground state's Fermi level lies about 0.2 eV above a gap of about 0.9 eV, with 1 electron between them for every 15 atoms, and about 0.1 eV below a gap of about 0.6 eV, with 1 hole between them for every 15 atoms.", "The crystal comes out as a metal with its U, which suits insulators: a U favours moments, and an order of charges or orbitals that would open a gap can be missed."]}, "run_times": {"this_property": ["Our DFT code, r²SCAN+U single point with Bader charges (15 atoms, 144 k-points, spin-polarised): 50 s on 16 vCPUs (AMD EPYC)."]}}